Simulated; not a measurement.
{"formula": "HfPdSi", "space_group": "Pnma", "property": "Bader charges", "method": {"name": "r²SCAN, with Bader's analysis of the density", "program": "our DFT code", "known_error": "In our tests on over 100 crystals, our DFT code's and VASP's mean charges of an element differed by 0.01 e in the median, and by about 0.3 e at most, in perchlorates, where our DFT code's match a calculation with all the electrons."}, "notes": ["A Bader charge is not an oxidation state: in a salt it's usually smaller, and in an alloy it also counts how the atoms share the space.", "Our own script averages the atoms' charges, and gives any maximum of the density on a bond between two like atoms of a non-metal or metalloid to those atoms.", "Electrons between the atoms, as in an electride, count as an atom's unless the density has a maximum there.", "The values leave out spin–orbit coupling."], "caution": "The crystal's structure or ground state is in some doubt; see the notes after the results.", "values": {"mean_charges_e": {"Hf": 1.64, "Pd": -0.97, "Si": -0.68}, "mean_basin_volumes_Å3": {"Hf": 13.7, "Pd": 18.1, "Si": 16.3}}, "structure": {"cell": {"a": 6.572, "b": 3.869, "c": 7.563}, "sites": [["Hf", "4c", 0.0274, 0.25, 0.1792], ["Pd", "4c", 0.1425, 0.25, 0.5621], ["Si", "4c", 0.2587, 0.25, 0.876]], "relaxed_in": "r²SCAN", "starting_structure": "a measured one from the Crystallography Open Database"}, "ground_state": {"method": "r²SCAN", "program": "our DFT code", "energy_above_hull_meV_per_atom": 0, "magnetic_order": "none"}, "notes_on_the_results": {"notes": ["The remaining notes are on the crystal's structure and ground state.", "Learned potentials relaxed some other structures of this formula and put them higher, and DFT didn't calculate them, so one may still be lower."]}, "run_times": {"this_property": ["Our DFT code, r²SCAN single point with Bader charges (12 atoms, 480 k-points): 13 s on 16 vCPUs (AMD EPYC)."]}}